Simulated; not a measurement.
{"formula": "Sr3MgZn8", "space_group": "R3m", "property": "optical response and colour of a metal", "method": {"name": "r²SCAN", "program": "dft", "known_error": "In our tests on 21 metals, its reflectance near 633 nm missed the measured one by 4 percentage points in the median, but by 19 to 28 in copper, TiN and AuAl₂, and in an earlier test by 38 in VN."}, "notes": ["The spectrum is that of independent particles, without local fields or spin–orbit coupling. The free electrons' damping isn't calculated, but taken as 0.1 eV. The transitions between bands are smeared by 0.1 eV, and their lifetimes, which would smooth peaks and dips, are left out.", "A reflectance is a flat surface's at normal incidence, and the colour is that of its mirror reflection in daylight. They and ε are means over polarisations. The film is free-standing and has that mean ε, and the sunlight is AM1.5G. The sphere is far smaller than the wavelength, and a value for a range is a mean over photon energy.", "The lowest plasmon is taken as the first energy at which ε₁ rises through zero with an ε₂ under 2, or under 5 if that zero is sharp. The strongest peak of energy loss can lie far higher. Over 8 eV ε₁ often grazes zero, so the plasmon can be many eV wide, and another zero could have counted. Its energy hasn't been tested against measurement."], "structure": {"cell": {"a": 5.614, "c": 27.504}, "sites": [["Sr", "3a", 0, 0, 0], ["Sr", "3a", 0, 0, 0.126], ["Sr", "3a", 0, 0, 0.5051], ["Mg", "3a", 0, 0, 0.63], ["Zn", "3a", 0, 0, 0.3128], ["Zn", "3a", 0, 0, 0.8185], ["Zn", "9b", 0.1666, 0.8334, 0.8991], ["Zn", "9b", 0.1692, 0.8308, 0.395]], "relaxed_in": "r²SCAN", "starting_structure": "a calculated one from the Alexandria database"}, "values": {"unscreened_plasma_energy_of_free_electrons_eV": 4.35, "least_unscreened_plasma_energy_over_polarisations_eV": 4.07, "polarisation_of_plasmon_and_onset": "none, as they are those of the mean ε", "lowest_plasmon_eV": 10.75, "interband_onset_eV": null, "reflectance_percent": {"450 nm": 73, "550 nm": 73, "633 nm": 75, "650 nm": 74}, "permittivity_at_633_nm": {"ε1": -18, "ε2": 19}, "interband_ε2": {"0.5 eV": 131, "0.75 eV": 68, "1 eV": 47, "1.25 eV": 36, "1.5 eV": 29, "2 eV": 18, "3 eV": 6.8, "5 eV": 3.3}, "plasmonic_quality_−ε1/ε2_at_633_nm": 0.97, "colour_CIELAB": {"L*": 89, "a*": 0, "b*": 0, "C*": 0}, "sunlight_absorbed_by_an_opaque_piece_percent": 25, "daylight_through_a_10_nm_film_percent": 23, "width_of_hyperbolic_range_eV": 0.0, "absorption_of_a_small_sphere_in_water_um2_per_um3": {"400 to 700 nm": 15, "700 to 1350 nm": 3.3}, "mean_interband_ε2_from_800_to_2500_nm": 56}, "ground_state": {"method": "r²SCAN", "program": "dft", "energy_above_hull_meV_per_atom": 91, "magnetic_order": "none"}, "notes_on_the_results": {"notes": ["The free electrons' plasma energy is 4.35 eV (4.5 across c and 4.1 along c). With the transitions between bands, the lowest plasmon lies at 10.75 eV, where the mean ε₁ rises through zero and ε₂, with the free electrons' part, is 0.56.", "The mean ε₂ of the transitions between bands is already over 1 at 0.3 eV, the lowest energy that is looked at, so no onset is given. A clear window, in which it stays under 1 just above the plasmon, is looked for only where the plasmon lies under 5 eV.", "The absorption of a small sphere of it in water has no strong, clear peak between 0.5 and 5 eV, but rises to 155 μm² per μm³ by 5 eV. The sphere's plasmon needs ε₁ near −3.5 and a small ε₂."]}, "run_times": {"this_property": ["r²SCAN single point with independent-particle optics (12 atoms, 256 k-points, 158 bands, k·p interpolation between the k-points): 3.7 min on 4 vCPUs (Intel Xeon)."]}}